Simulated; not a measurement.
{"formula": "C13H13ClN2O2", "space_group": "P2_1", "property": "Bader charges", "method": {"name": "r²SCAN+rVV10, with Bader's analysis of the density", "program": "our DFT code", "known_error": "In our tests on over 100 crystals, our DFT code's and VASP's mean charges of an element differed by 0.01 e in the median, and by about 0.3 e at most, in perchlorates, where our DFT code's match a calculation with all the electrons."}, "notes": ["Sites are numbered by element in the order of the structure's list, and are given only where an element's atoms differ by 0.05 e or more.", "A Bader charge is not an oxidation state: in a salt it's usually smaller, and in an alloy it also counts how the atoms share the space.", "Our own script averages the atoms' charges, and gives any maximum of the density on a bond between two like atoms of a non-metal or metalloid to those atoms.", "The remaining notes are on the crystal's structure and ground state.", "In a crystal of molecules, the gap in r²SCAN+rVV10 was typically 35 to 45% narrower than by G₀W₀ in our tests."], "values": {"mean_charges_e": {"C": 0.25, "H": 0.18, "O": -1.28, "N": -1.38, "Cl": -0.25}, "charges_of_unlike_sites_e": {"C1": 0.02, "C2": -0.03, "C3": 0.04, "C4": -0.04, "C5": 0.01, "C6": -0.02, "C7": -0.02, "C8": 0.01, "C9": 1.75, "C10": 0.01, "C11": 0.02, "C12": 1.11, "C13": 0.44, "H1": 0.07, "H2": 0.05, "H3": 0.05, "H4": 0.05, "H5": 0.07, "H6": 0.09, "H7": 0.03, "H8": 0.09, "H9": 0.08, "H10": 0.52, "H11": 0.13, "H12": 0.55, "H13": 0.53}, "mean_basin_volumes_Å3": {"C": 9.7, "H": 5.4, "O": 16.8, "N": 15.5, "Cl": 30.9}}, "structure": {"cell": {"a": 7.743, "b": 6.848, "c": 11.066, "beta": 93.58}, "sites": [["C", "2a", 0.0505, 0, 0.1796], ["C", "2a", 0.0946, 0.8812, 0.0845], ["C", "2a", 0.0944, 0.9401, 0.2975], ["C", "2a", 0.1831, 0.7073, 0.1071], ["C", "2a", 0.1835, 0.7675, 0.3218], ["C", "2a", 0.2161, 0.9728, 0.7479], ["C", "2a", 0.2291, 0.6502, 0.2259], ["C", "2a", 0.2995, 0.1686, 0.7632], ["C", "2a", 0.3254, 0.4615, 0.2513], ["C", "2a", 0.3384, 0.2783, 0.6644], ["C", "2a", 0.3407, 0.2438, 0.8804], ["C", "2a", 0.4223, 0.4603, 0.6795], ["C", "2a", 0.4254, 0.4178, 0.8922], ["H", "2a", 0.0181, 0.6361, 0.8368], ["H", "2a", 0.0577, 0.9255, -0.0077], ["H", "2a", 0.0779, -0.0171, 0.7621], ["H", "2a", 0.2294, 0.9141, 0.6575], ["H", "2a", 0.2171, 0.613, 0.0338], ["H", "2a", 0.2172, 0.7229, 0.4141], ["H", "2a", 0.274, 0.8705, 0.8146], ["H", "2a", 0.3064, 0.2275, 0.5731], ["H", "2a", 0.3062, 0.1672, 0.9609], ["H", "2a", 0.4274, 0.5301, 0.5015], ["H", "2a", 0.4633, 0.4802, 0.9797], ["H", "2a", 0.4649, 0.1546, 0.1931], ["H", "2a", 0.4722, 0.2026, 0.3945], ["O", "2a", 0.3599, 0.3583, 0.1617], ["O", "2a", 0.3647, 0.4192, 0.3603], ["N", "2a", 0.4631, 0.573, 0.588], ["N", "2a", 0.4658, 0.522, 0.7941], ["Cl", "2a", 0.033, 0.0828, 0.4175]], "relaxed_in": "r²SCAN+rVV10", "starting_structure": "a measured one from the Crystallography Open Database"}, "ground_state": {"method": "r²SCAN+rVV10", "program": "our DFT code", "energy_above_hull_meV_per_atom": 191, "magnetic_order": "none"}, "run_times": {"this_property": ["Our DFT code, r²SCAN+rVV10 single point with Bader charges (62 atoms, 72 k-points): 38 s on 16 vCPUs (AMD EPYC)."]}}